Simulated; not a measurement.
{"formula": "EuPdIn", "space_group": "Pnma", "property": "altermagnetism and spin splitting", "method": {"name": "r²SCAN", "program": "dft", "known_error": "Its classing of a given order agreed with a second analysis for all 137 antiferromagnets in our tests, so it is as sure as the calculated order and structure."}, "notes": ["In the calculated order, spins are opposed in half of the Eu–Eu pairs at 3.82 Å and in all at 3.91 Å. The real crystal's pattern can be another.", "The remaining notes are on the crystal's structure and ground state.", "r²SCAN puts Eu's filled 4f levels too high, which narrows the gap of a compound of divalent Eu or closes it, and its volume can be 5% too small.", "r²SCAN can choose the wrong magnetic order in a metal."], "caution": "Some of these results are doubtful; see the notes after them.", "values": {"is_altermagnet": false, "largest_spin_moment_within_a_sphere_μB": 6.79, "best_other_order_less_best_altermagnet_meV_per_magnetic_atom": -2.6}, "structure": {"cell": {"a": 7.431, "b": 4.494, "c": 8.498}, "sites": [["Eu", "4c", 0.0364, 0.25, 0.1789], ["Pd", "4c", 0.2693, 0.25, 0.8763], ["In", "4c", 0.1443, 0.25, 0.5629]], "relaxed_in": "r²SCAN", "starting_structure": "a calculated one from the Materials Project"}, "ground_state": {"method": "r²SCAN", "program": "dft", "energy_above_hull_meV_per_atom": 0, "magnetic_order": "antiferromagnetic"}, "notes_on_the_results": {"notes": ["It isn't an altermagnet, since a translation takes one spin's atoms to the other's, which makes the two spins' bands the same at every k-point. Of the orders that were searched, the best altermagnet lies within 4 meV per Eu of it, which is too close to rank. That compares the best order of each sort on the structure and k-points of the search's rougher runs, and so leaves out what each gains by relaxing."]}}